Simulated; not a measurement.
{"formula": "NiCrTiS4", "space_group": "Imma", "property": "magnetic ground state among collinear orders", "method": {"name": "r²SCAN", "program": "dft", "known_error": "On metals of V to Ni other than oxides and halides in our tests, it told rightly whether a magnet has a net moment or is an antiferromagnet in 82 of 96, made strong magnets' net moments 14% too large on average, and gave moments to 13 of 22 that have no magnetic order. Its competing phases and elements may have used one too. Put on one zero, their energies agreed within 0.13 meV per atom in nine of ten, but about one magnetic run in fifty ended in another state."}, "notes": ["The moments are spins alone, and a site's is that within a sphere whose radius is about 0.4 of its atom's shortest bond.", "A label such as S1 counts that element's sites, in the structure's order.", "The polarisation is averaged over about 0.1 eV.", "Moments that are too large can reverse the polarisation's sign, as they do in iron.", "In our tests r²SCAN made most magnetic metals' net moments too large, a few by over half. A weak moment can be several times too large, and even a large one may not be real.", "Without a U, r²SCAN can turn an insulating sulfide or selenide with moments into a metal, as r²SCAN did GaV₄S₈ in our tests, though most such metals had no gap in HSE06 either."], "caution": "Some of these results are doubtful; see the notes after them.", "structure": {"cell": {"a": 7.074, "b": 7.109, "c": 9.53}, "sites": [["Ni", "4e", 0, 0.25, 0.6192], ["Cr", "4a", 0, 0, 0], ["Ti", "4c", 0.25, 0.25, 0.25], ["S", "8h", 0, 0.0125, 0.2528], ["S", "8i", 0.2285, 0.25, -0.0047]], "relaxed_in": "r²SCAN", "starting_structure": "a calculated one, made by putting other elements into a structure from the Materials Project or the Crystallography Open Database and relaxing it with the learned potential PET-OMat"}, "values": {"magnetic_order": "ferrimagnetic", "kind_of_order_is_decided_in_this_method": true, "net_moment_μB_per_formula_unit": 1.99, "magnetisation_T": 0.19, "site_moments_μB": {"Ni": -0.91, "Cr": 2.7, "Ti": 0.19, "S1": -0.06, "S2": -0.07}, "spin_polarisation_at_fermi_level_percent": 76, "list_of_orders": [{"order": "parallel spins on Cr with Ni opposed", "energy_meV_per_magnetic_atom": 0}, {"order": "spins opposed in none of the Cr–Cr pairs at 3.55 Å and all at 5.93 Å", "energy_meV_per_magnetic_atom": 13.2}, {"order": "spins opposed in none of the Cr–Cr pairs at 3.55 Å and 3/4 at 5.93 Å", "energy_meV_per_magnetic_atom": 21}, {"order": "spins opposed in half of the Cr–Cr pairs at 3.55 Å and half at 5.93 Å", "energy_meV_per_magnetic_atom": 29}, {"order": "spins opposed in all of the Cr–Cr pairs at 3.55 Å and none at 5.93 Å", "energy_meV_per_magnetic_atom": 41}]}, "ground_state": {"method": "r²SCAN", "program": "dft", "energy_above_hull_meV_per_atom": 4}, "notes_on_the_results": {"notes": ["By their coarse meshes of k-points, the list's energies can be several meV off.", "Spins are parallel out to 3.55 Å, and opposed in all of the Cr–Ni pairs at 4.04 Å and in all at 4.12 Å.", "This is the lowest state found from 25 collinear starts. The list's distances and energies, per Ni or Cr atom, are from rougher runs with fewer k-points, on the structure relaxed from parallel spins. With the two compared states relaxed and with the full k-points, the best other state whose large spins aren't parallel lies 12.4 meV per Ni or Cr atom higher. The list leaves out further states, from +33 up."]}}